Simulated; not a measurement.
{"title": "A matched pair for the selective deposition of Mo: MoO₂Cl₂, with SiMe₃(NMe₂) as the inhibitor, on Cu(100) and on HfO₂", "precursor": "MoO₂Cl₂ [dichlorodioxomolybdenum]", "inhibitor": "SiMe₃(NMe₂) [(dimethylamino)trimethylsilane]", "co-reactant": "H₂ [hydrogen]", "series": ["Selective deposition: MoO₂Cl₂ [dichlorodioxomolybdenum], after SiMe₃(NMe₂) [(dimethylamino)trimethylsilane], on two surfaces. The first is each member in turn, and the second is amorphous HfO₂ with 6.7 OH per nm²"], "method": "Plane-wave PAW DFT, on periodic slabs. Learned potentials quenched any glass and proposed the poses and paths, and r²SCAN+rVV10 refined the lowest, so it gives the structures, bond lengths and charges. The other functionals' energies are single points on those structures, with hybrids only where the slab has a gap. A lower pose or path may exist, and only a few sorts of first reaction were searched. On a layer those were up to three sorts at what is left of the surface, and one attack on the inhibitor.", "known_errors": "Such calculations failed our test of whether they predict a measured selectivity. A kinetic rule, which we fixed beforehand, turned their energies into a call of growth on one surface, on the other, or with no selectivity. It was right for 22 of 50 published cases (44%), where always saying “no selectivity” is right for 25. Of the 25 selective cases it got 6 and had 3 backwards, and it called 9 of the other 25 selective. Where all the functionals agreed it was right for 19 of 38. On 24 further cases it got 11, as does that same guess. This tests the slabs, the energies and that rule together, and says nothing of any one energy's accuracy. The simpler comparisons of rates that are given here weren't tested themselves, and neither they nor the methods' agreement should be read as a forecast of whether or where a film grows. Each surface is one small, ideal patch, which is taken to stay as it is. A rate is that of the most reactive site that was found, however scarce, so a face with few such sites can seem as reactive as one with many. Steps, grain boundaries, dirt, later reactions, the precursor's decomposition in the gas and the growth of nuclei are left out, so a ratio of first steps' rates isn't a film's selectivity. This method's transition states missed our check against measurements: r²SCAN+rVV10 put 18 of 19, mostly of small molecules on silicon and metals, lower against the gas than experiments do, and was off by 0.38 eV on average (76% of their mean size, or 3.7 decades in a rate at 250 °C), and rev-vdW-DF2 by 0.30 eV (59%). A second check judged r²SCAN+rVV10's mean errors by pass marks that we fixed beforehand. Its measurements are mostly of small molecules, and its desorptions mostly of weakly bound ones, near 200 K. The 55 free-energy barriers to desorption from metals were 22% off, mostly too high, which passes, but is no better than guessing one value for all (rev-vdW-DF2 was 30% off, mostly too low, and misses). Without Au and Ag r²SCAN+rVV10's error is 32%, which would miss. The 31 on bare oxides and graphite were 18% off, which passes (rev-vdW-DF2 was 29% off, and misses). The 20 prefactors of desorption were 1.5 decades off, mostly too high, which only just passes, but is no better than guessing one value for all. The 16 free-energy barriers to a first reaction on metals were 26% off, mostly too low, which misses (rev-vdW-DF2 was 26% off, mostly too low, and misses). The 14 free-energy barriers to a layer's decomposition on metals were 51% off, mostly too high, which misses, and is no better than guessing one value for all (rev-vdW-DF2 was 50% off, and misses). The worst was four times too high, in a perfect layer that left its fragments no free site, and 3 more layers gave no value. The 10 chances that a precursor reacts at a collision were 4.2 decades off, too high in 8, which misses, and is no better than guessing one value for all (rev-vdW-DF2 was 4.0 decades off, too high in 8, and misses). About half of those references are our estimates from the dose that saturates a face, whereas the calculation is for its best site. The 12 chances that H₂ or CH₄ reacts at a collision with a metal were 1.6 decades off, too high in 12, which passes (rev-vdW-DF2 was 1.0 decades off, too high in 10, and passes). The 43 full layers' densities were 27% off, which misses. On metals the outcome was right for 42 of 43 molecules that react on heating, and 18 of 27 that leave whole, which misses. Another 5 of its slowest cases hadn't ended. No rate was checked for a precursor of Mo, Ru or Hf, on a native oxide, or for any precursor on a layer.", "definitions": "Energies are electronic ones, in eV, with no zero-point term. A binding energy, a top and a reaction energy count from the surface and the molecule apart, and are negative where they lie lower. A reaction's top is its highest saddle, or what stands in for one, and its products may lie higher still. Its barrier is that top above the whole molecule's bound state, as it's given. No barrier was searched between that state and the gas or a path's start, so the desorption barrier is taken as the binding's size. A reaction's values are those of the site where its path was followed, and its product may lie lower at another. A table of the fastest reaction's rates takes each method's own fastest at each temperature. But on a layer each reaction's way in from the gas was followed too, and gives the top where it's the harder step. A layer's loss counts from the intact layer, with any co-reactant apart. It's that of one of the better-held molecules, so a weaker one may go sooner, and the last ones later. A method that has no value for it is given r²SCAN+rVV10's in the fates. Those and the uptakes are a freshly dosed layer's, before any co-reactant. A star marks what is bound to the surface, and ·H a molecule or ligand that has taken up a hydrogen.", "rates": {"about": "Rates are by transition-state theory, from each named method's energies on r²SCAN+rVV10's structures, with a value for each temperature. The spread is the range of the methods' logarithms. rev-vdW-DF2 and optB88-vdW are close kin, so their agreement shows little. Gases are ideal, with their translation, rigid rotation, symmetry number and spin. Calculated vibrations are r²SCAN+rVV10's harmonic ones, of the whole molecule and of the surface's light atoms that it engages. A small imaginary one counts as real, and any under 50 cm⁻¹ is raised to that. Vibrations from the clean face are r²SCAN+rVV10's harmonic ones for the same sort of state without the inhibitor, so they leave out any entropy that crowding takes. Estimated vibrations come from a rule of ours, which turns a gas's rigid motions into soft vibrations and is fitted to calculated ones, so their prefactors are only typical ones. On 919 calculated states, most of them outside that fit, it misses the free energy's thermal part by 12% on average (about 13-fold in a rate at 280 °C), and by far more with bulky ligands, so it's shifted to match a like calculated state where there is one. Every site is taken to cover 0.2 nm², to match the calculated one, to ignore its neighbours and to trap each molecule that strikes it while it's empty. Desorption follows from that by detailed balance. “At once” marks a constant over kT/h, about 10¹³ s⁻¹, where this theory fails and no spread is given. A reaction's rate is how fast an unreacted site is converted for good, if that were its only reaction. A product can fall back until its by-product leaves, or until a further step uses it up, which is assumed to take a second. Only the time that a site spends unreacted is counted, so a rate can exceed that step's. A layer's group that leaves as a molecule counts as lost only once it's in the gas. An H atom that splits off an arriving molecule on a metal is assumed not to return. The rate includes the wait for a molecule, so it can't exceed the collisions, and methods that all reach that limit may still differ on the barrier. Tunnelling, other conformers and a weakly bound molecule's free gliding are left out, so the spread isn't the whole error. These are single steps on an ideal face, and not rates of growth.", "celsius": [250, 400, 550], "pressures_Pa": {"precursor": 10, "inhibitor": 100, "co-reactant": 100}}, "surfaces": {"Cu(100)": {"is": "bare Cu(100)", "work_function_eV": {"r²SCAN+rVV10": 4.66}}, "HfO₂": {"is": "amorphous HfO₂ with 6.7 OH per nm²", "note": "This is one patch of 1.2 nm² of one glass, whose sites differ from each other and from other patches'.", "slab's_band_edges_from_the_vacuum_eV": {"r²SCAN+rVV10": {"highest_filled": -5.69, "lowest_empty": -1.4}, "HSE06-D3(BJ)": {"highest_filled": -6.39, "lowest_empty": -1.07}}}}, "precursor_on_the_clean_surfaces": {"Cu(100)": {"cell": "1.01 nm², 64 atoms before the gas, 4×4 k-points and 540 eV", "whole_molecule": {"held_by": "4 bonds between its Mo and the face's Cu, 2 bonds between its Cl and the face's Cu and 3 bonds between its O and the face's Cu", "shortest_distances_Å": {"its Mo to the face's Cu": 2.55, "its Cl to the face's Cu": 2.33, "its O to the face's Cu": 2.0}, "its_most_stretched_bond": "Mo–Cl, by 17%", "bader_charge_of_the_bound_molecule_e": -0.98, "binding_energy_eV": {"r²SCAN+rVV10": -2.1, "rev-vdW-DF2": -1.4, "optB88-vdW": -1.45, "spread": "0.70 eV (33%)"}, "vibrations": "calculated", "desorption": {"log10_prefactor_per_second_at_400_C": 17.0, "log10_rate_constant_per_second": {"r²SCAN+rVV10": [-2.1, 2.2, 4.9], "rev-vdW-DF2": [4.7, 7.4, 9.1], "optB88-vdW": [4.2, 7.0, 8.8], "spread": [6.8, 5.2, 4.2]}}}, "fastest_reaction_by_r²SCAN+rVV10_at_400_C": {"equation": "MoO₂Cl₂ → MoO₂Cl* + Cl* (one of its paths)", "doubts": ["Its top is the highest structure on the lowest way through all that DFT's search calculated, and may be no true saddle.", "Some of these results are doubtful; see the notes after them."], "sort": "scission of its Mo–Cl bond", "lengths_at_its_top_Å": {"Mo–Cl, parting": 2.93}, "bader_charge_of_the_gas's_atoms_at_its_end_e": -1.08, "barrier_eV": {"r²SCAN+rVV10": 0.12, "rev-vdW-DF2": 0.1, "optB88-vdW": 0.1, "spread": "0.02 eV (17%)"}, "reaction_energy_eV": {"r²SCAN+rVV10": -2.4, "rev-vdW-DF2": -1.64, "optB88-vdW": -1.67, "spread": "0.76 eV (32%)"}, "vibrations": "calculated", "log10_prefactor_per_second_at_400_C": 12.7, "notes_on_the_results": {"doubts": ["An approximate top stands in for its transition state, so its rate is rough. By r²SCAN+rVV10 at 400 °C its product mostly falls back, so its rate rests on the assumed further step, and would be higher if that is quicker, as when its parts move apart on the metal or one of them desorbs.", "Its reaction energy is that of a lower form of the product, to which no way was calculated."]}}, "other_reactions": [{"equation": "MoO₂Cl₂ → MoO₂Cl* + Cl* (one of its paths)", "doubts": ["Its top is the highest structure on the lowest way through all that DFT's search calculated, and may be no true saddle.", "Some of these results are doubtful; see the notes after them."], "r²SCAN+rVV10": {"reaction_energy_eV": -2.4}, "notes_on_the_results": {"doubts": ["At 400 °C its product mostly falls back.", "Its reaction energy is that of a lower form of the product, to which no way was calculated."]}}]}, "HfO₂": {"cell": "1.19 nm², 105 atoms before the gas, 1×1 k-points and 540 eV", "doubts": ["Some of these results are doubtful; see the notes after them."], "whole_molecule": {"held_by": "2 bonds between its Mo and the face's O, 1 bond between its O and the face's Hf, 1 hydrogen bond between its Cl and the face's H and 1 hydrogen bond between its O and the face's H", "shortest_distances_Å": {"its Mo to the face's O": 2.07, "its O to the face's Hf": 2.21, "its Cl to the face's H": 2.14}, "its_most_stretched_bond": "Mo–Cl, by 9%", "bader_charge_of_the_bound_molecule_e": -0.22, "binding_energy_eV": {"r²SCAN+rVV10": -1.92, "rev-vdW-DF2": -1.5, "optB88-vdW": -1.7, "HSE06-D3(BJ)": -1.88, "ωB97M-V": -1.86, "spread": "0.42 eV (22%)"}, "vibrations": "calculated", "desorption": {"log10_prefactor_per_second_at_400_C": 18.1, "log10_rate_constant_per_second": {"r²SCAN+rVV10": [0.8, 4.7, 7.1], "rev-vdW-DF2": [4.8, 7.8, 9.7], "optB88-vdW": [3.0, 6.4, 8.5], "HSE06-D3(BJ)": [1.3, 5.0, 7.4], "ωB97M-V": [1.4, 5.1, 7.5], "spread": [4.0, 3.1, 2.6]}}}, "fastest_reaction_by_r²SCAN+rVV10_at_400_C": {"equation": "O–H* + MoO₂Cl₂ → O–MoO₂Cl* + HCl", "doubts": ["Some of these results are doubtful; see the notes after them."], "sort": "exchange of its Cl with the face's O–H", "lengths_at_its_top_Å": {"O–H, parting": 1.37, "H–Cl, forming": 1.44, "Mo–O, forming": 1.89}, "barrier_eV": {"r²SCAN+rVV10": 0.59, "rev-vdW-DF2": 0.48, "optB88-vdW": 0.54, "HSE06-D3(BJ)": 0.46, "ωB97M-V": 0.71, "spread": "0.25 eV (42%)"}, "reaction_energy_with_the_by_product_in_the_gas_eV": {"r²SCAN+rVV10": -1.02, "rev-vdW-DF2": -0.77, "optB88-vdW": -0.89, "HSE06-D3(BJ)": -1.1, "ωB97M-V": -1.01, "spread": "0.33 eV (32%)"}, "the_same_with_the_product_settled_to_a_lower_form_which_the_rates_do_not_use_eV": {"r²SCAN+rVV10": -1.22, "rev-vdW-DF2": -0.93, "optB88-vdW": -1.05, "HSE06-D3(BJ)": -1.31, "ωB97M-V": -1.21, "spread": "0.38 eV (31%)"}, "desorption_barrier_of_the_by_product_eV": {"r²SCAN+rVV10": 0.36, "rev-vdW-DF2": 0.33, "optB88-vdW": 0.36, "HSE06-D3(BJ)": 0.38, "ωB97M-V": 0.28, "spread": "0.10 eV (28%)"}, "vibrations": "calculated", "log10_prefactor_per_second_at_400_C": 12.4, "notes_on_the_results": {"doubts": ["An approximate top stands in for its transition state, so its rate is rough.", "Its top is a saddle that a separate search of ours found, and wasn't converged again here."]}}, "other_reactions": [{"equation": "MoO₂Cl₂ → MoO₂Cl* + Cl*", "doubts": ["Some of these results are doubtful; see the notes after them."], "r²SCAN+rVV10": {"reaction_energy_eV": -1.87}, "notes_on_the_results": {"doubts": ["At 400 °C its product mostly falls back.", "One of its bonds parts where no saddle was located, so its saddle is that of another stage.", "Its saddle is very loose, or another motion's."]}}, {"equation": "O–H* + MoO₂Cl₂ → O–MoOCl₂(OH)*", "doubts": ["Some of these results are doubtful; see the notes after them."], "r²SCAN+rVV10": {"reaction_energy_eV": -1.96}, "notes_on_the_results": {"doubts": ["At 400 °C its product mostly falls back.", "Its reaction energy is that of a lower form of the product, to which no way was calculated."]}}], "notes_on_the_results": {"doubts": ["D3's coefficients for Mo switch near these structures, by a step of about 0.09 eV for each such atom, so HSE06-D3(BJ)'s values are less sure."]}}}, "inhibitor_on_the_clean_surfaces": {"Cu(100)": {"cell": "1.01 nm², 64 atoms before the gas, 4×4 k-points and 510 eV", "whole_molecule": {"held_by": "1 bond between its N and the face's Cu", "shortest_distances_Å": {"its N to the face's Cu": 2.26}, "its_most_stretched_bond": "Si–N, by 4%", "bader_charge_of_the_bound_molecule_e": -0.02, "binding_energy_eV": {"r²SCAN+rVV10": -1.08, "rev-vdW-DF2": -0.77, "optB88-vdW": -0.9, "spread": "0.31 eV (29%)"}, "vibrations": "calculated", "desorption": {"log10_prefactor_per_second_at_400_C": 17.6, "log10_rate_constant_per_second": {"r²SCAN+rVV10": [8.1, 10.3, 11.6], "rev-vdW-DF2": [11.2, 12.6, "at once"], "optB88-vdW": [9.9, 11.6, 12.7], "spread": [3.1, 2.3, null]}}}, "fastest_reaction_by_r²SCAN+rVV10_at_400_C": {"equation": "SiMe₃(NMe₂) → C₅H₁₄NSi* + H*, by C–H scission", "doubts": ["Some of these results are doubtful; see the notes after them."], "sort": "scission of one of its C–H bonds", "lengths_at_its_top_Å": {"C–H, parting": 1.65}, "bader_charge_of_the_gas's_atoms_at_its_end_e": -0.69, "barrier_eV": {"r²SCAN+rVV10": 1.14, "rev-vdW-DF2": 1.23, "optB88-vdW": 1.34, "spread": "0.20 eV (18%)"}, "top_eV": {"r²SCAN+rVV10": 0.06, "rev-vdW-DF2": 0.46, "optB88-vdW": 0.44, "spread": "0.40 eV"}, "reaction_energy_eV": {"r²SCAN+rVV10": -0.87, "rev-vdW-DF2": -0.3, "optB88-vdW": -0.31, "spread": "0.57 eV (66%)"}, "vibrations": "calculated", "log10_prefactor_per_second_at_400_C": 12.3, "notes_on_the_results": {"doubts": ["By r²SCAN+rVV10 at 400 °C its H could return within a second, so its rate holds only if that H is carried off."]}}, "log10_rate_of_the_fastest_reaction_per_site_per_second": {"r²SCAN+rVV10": [-0.2, -0.2, -0.2], "rev-vdW-DF2": [-4.1, -3.3, -2.7], "optB88-vdW": [-3.8, -3.1, -2.5], "spread": [3.9, 3.1, 2.5]}, "other_reactions": [{"equation": "SiMe₃(NMe₂) → SiMe₃* + NMe₂*", "doubts": ["Some of these results are doubtful; see the notes after them."], "r²SCAN+rVV10": {"top_eV": 0.62, "reaction_energy_eV": -0.81}, "notes_on_the_results": {"doubts": ["At 400 °C its product mostly falls back.", "Another proposed path, which might be lower, came to nothing in DFT."]}}]}, "HfO₂": {"cell": "1.19 nm², 105 atoms before the gas, 1×1 k-points and 540 eV", "whole_molecule": {"held_by": "1 bond between its N and the face's Hf", "shortest_distances_Å": {"its N to the face's Hf": 2.73}, "its_most_stretched_bond": "Si–N, by 4%", "bader_charge_of_the_bound_molecule_e": 0.02, "binding_energy_eV": {"r²SCAN+rVV10": -1.17, "rev-vdW-DF2": -0.89, "optB88-vdW": -1.18, "HSE06-D3(BJ)": -1.27, "ωB97M-V": -1.31, "spread": "0.42 eV (36%)"}, "vibrations": "calculated", "desorption": {"log10_prefactor_per_second_at_400_C": 19.1, "log10_rate_constant_per_second": {"r²SCAN+rVV10": [9.3, 11.5, 12.9], "rev-vdW-DF2": [12.1, "at once", "at once"], "optB88-vdW": [9.3, 11.5, 12.8], "HSE06-D3(BJ)": [8.4, 10.8, 12.3], "ωB97M-V": [8.0, 10.5, 12.0], "spread": [4.1, null, null]}}}, "fastest_reaction_by_r²SCAN+rVV10_at_400_C": {"equation": "O–H* + SiMe₃(NMe₂) → O–SiMe₃* + HNMe₂", "sort": "exchange of its NMe₂ with the face's O–H", "lengths_at_its_top_Å": {"O–H, parting": 1.67, "H–N, forming": 1.04, "Si–O, forming": 1.85}, "barrier_eV": {"r²SCAN+rVV10": 0.76, "rev-vdW-DF2": 0.59, "optB88-vdW": 0.73, "HSE06-D3(BJ)": 0.84, "ωB97M-V": 0.98, "spread": "0.39 eV (51%)"}, "top_eV": {"r²SCAN+rVV10": -0.41, "rev-vdW-DF2": -0.29, "optB88-vdW": -0.45, "HSE06-D3(BJ)": -0.43, "ωB97M-V": -0.33, "spread": "0.16 eV (39%)"}, "reaction_energy_with_the_by_product_in_the_gas_eV": {"r²SCAN+rVV10": -0.96, "rev-vdW-DF2": -0.85, "optB88-vdW": -0.94, "HSE06-D3(BJ)": -1.02, "ωB97M-V": -0.95, "spread": "0.17 eV (18%)"}, "desorption_barrier_of_the_by_product_eV": {"r²SCAN+rVV10": 0.95, "rev-vdW-DF2": 0.84, "optB88-vdW": 1.01, "HSE06-D3(BJ)": 0.97, "ωB97M-V": 0.93, "spread": "0.17 eV (18%)"}, "vibrations": "calculated", "log10_prefactor_per_second_at_400_C": 11.7}, "log10_rate_of_the_fastest_reaction_per_site_per_second": {"r²SCAN+rVV10": [0.4, -0.3, -0.6], "rev-vdW-DF2": [-0.8, -1.1, -1.4], "optB88-vdW": [0.7, 0.0, -0.4], "HSE06-D3(BJ)": [0.5, -0.1, -0.5], "ωB97M-V": [-0.4, -0.9, -1.1], "spread": [1.5, 1.1, 1.0]}, "other_reactions": [{"equation": "SiMe₃(NMe₂) → SiMe₃* + NMe₂*, with further changes of bonds", "doubts": ["Some of these results are doubtful; see the notes after them."], "r²SCAN+rVV10": {"top_eV": 0.26, "reaction_energy_eV": -1.41}, "notes_on_the_results": {"doubts": ["Bonds other than its own changed too, and the energies include that.", "Its reaction energy is that of a lower form of the product, to which no way was calculated."]}}]}}, "inhibitor_layers": {"Cu(100)": {"form": "a layer of SiC₅H₁₄N from SiMe₃(NMe₂), held by C–Cu and N–Cu bonds (SiMe₃(NMe₂) → SiC₅H₁₄N* + ½ H₂)", "doubts": ["Some of these results are doubtful; see the notes after them."], "molecules_in_the_cell": 2, "molecules_per_nm2": 2.0, "height_Å": 5.5, "bonds_to_the_face": {"C–Cu": {"for_each_molecule": 1.5, "mean_Å": 2.1}, "N–Cu": {"for_each_molecule": 1.0, "mean_Å": 2.19}}, "share_of_the_face_hidden_from_above": 0.82, "widest_opening_from_above_Å": 2.3, "widest_opening_with_one_missing_Å": 6.1, "energy_of_adding_the_first_eV": {"rev-vdW-DF2": -0.16, "optB88-vdW": -0.24}, "loss_by_heat": {"equation": "C₅H₁₄NSi* → CH₂* + C₄H₁₂NSi*", "doubts": ["Only the scission of one of each molecule's Si–C bonds was searched. Its other bonds may part far sooner.", "Some of these results are doubtful; see the notes after them."], "top_eV": {"r²SCAN+rVV10": 0.97, "rev-vdW-DF2": 0.99, "optB88-vdW": 1.08, "spread": "0.11 eV (11%)"}, "reaction_energy_eV": {"r²SCAN+rVV10": 0.93, "rev-vdW-DF2": 1.0, "optB88-vdW": 1.11, "spread": "0.18 eV (19%)"}, "vibrations": "estimated", "log10_rate_of_crossing_its_top_per_molecule_per_second": {"r²SCAN+rVV10": [3.7, 5.9, 7.3], "rev-vdW-DF2": [3.4, 5.6, 7.1], "optB88-vdW": [2.3, 4.8, 6.4], "spread": [1.4, 1.1, 0.9]}, "notes_on_the_results": {"doubts": ["By r²SCAN+rVV10 at 400 °C its product mostly falls back, so its rate of crossing is an upper limit on its decomposing by this path.", "Its top has no imaginary vibration among the atoms that were moved, so it's very flat, or needs more of the face to move.", "In C₅H₁₄NSi* → CH₂* + C₄H₁₂NSi* nothing was followed to the gas. Its products lie where the path ended, which may be far above their lowest places. So the molecule may decompose nearly as fast as it crosses that top."]}}, "notes_on_the_results": {"doubts": ["At 200 °C, with the inhibitor at 100 Pa and what it gives off at 0.1 Pa, this layer's free energy is about 0.3 eV a cell above that of the clean face, by r²SCAN+rVV10 and a lone molecule's thermal terms. So it would fill only with more of the inhibitor, or less of that gas.", "The program warned of the cell with 3 molecules (density in vacuum)."]}}, "HfO₂": {"height_Å": 3.5, "bonds_to_the_face": {"Si–O": {"for_each_molecule": 1.0, "mean_Å": 1.66}}, "share_of_the_face_hidden_from_above": 0.76, "widest_opening_from_above_Å": 3.5, "widest_opening_with_one_missing_Å": 5.1, "face's_protons_left_in_the_cell": {"O–H": 5}, "energy_of_adding_the_first_eV": {"r²SCAN+rVV10": -1.02, "rev-vdW-DF2": -0.89, "optB88-vdW": -1.01, "HSE06-D3(BJ)": -1.08, "ωB97M-V": -1.03, "spread": "0.19 eV (19%)"}, "loss_by_heat": {"equation": "C₃H₉OSi* + H* → C₃H₁₀OSi", "top_eV": {"r²SCAN+rVV10": 0.8, "rev-vdW-DF2": 0.73, "optB88-vdW": 0.74, "HSE06-D3(BJ)": 0.8, "ωB97M-V": 0.88, "spread": "0.15 eV (19%)"}, "note": "In r²SCAN+rVV10 its top is crossed far faster than this, and the rate is set by the escape of what leaves.", "reaction_energy_with_the_by_product_adsorbed_eV": {"r²SCAN+rVV10": 0.79, "rev-vdW-DF2": 0.72, "optB88-vdW": 0.72, "HSE06-D3(BJ)": 0.78, "ωB97M-V": 0.82, "spread": "0.10 eV (13%)"}, "reaction_energy_with_the_by_product_in_the_gas_eV": {"r²SCAN+rVV10": 2.28, "rev-vdW-DF2": 2.02, "optB88-vdW": 2.25, "HSE06-D3(BJ)": 2.31, "ωB97M-V": 2.36, "spread": "0.34 eV (15%)"}, "vibrations": "calculated", "log10_rate_per_molecule_per_second": {"r²SCAN+rVV10": [-2.8, 1.8, 4.7], "rev-vdW-DF2": [-0.3, 3.8, 6.3], "optB88-vdW": [2.0, 4.9], "HSE06-D3(BJ)": [-3.1, 1.6, 4.5], "ωB97M-V": [-3.6, 1.2, 4.2]}}, "loss_by_H₂": {"equation": "C₃H₉OSi* + H₂ → C₃H₁₀OSi + H*", "top_eV": {"r²SCAN+rVV10": 1.52, "rev-vdW-DF2": 1.53, "optB88-vdW": 1.58, "HSE06-D3(BJ)": 1.52, "ωB97M-V": 1.61, "spread": "0.09 eV (6%)"}, "reaction_energy_with_the_by_product_in_the_gas_eV": {"r²SCAN+rVV10": 2.01, "rev-vdW-DF2": 1.93, "optB88-vdW": 2.15, "HSE06-D3(BJ)": 1.98, "ωB97M-V": 1.98, "spread": "0.22 eV (11%)"}, "vibrations": "calculated", "log10_rate_per_molecule_per_second": {"r²SCAN+rVV10": [-12.2, -8.9, -6.7], "rev-vdW-DF2": [-12.3, -8.9, -6.8], "optB88-vdW": [-12.9, -9.3, -7.1], "HSE06-D3(BJ)": [-12.2, -8.8, -6.7], "ωB97M-V": [-13.1, -9.6, -7.3], "spread": [0.9, 0.8, 0.6]}}}}, "precursor_on_a_full_layer": {"Cu(100)": {"note": "These take the layer as given, though r²SCAN+rVV10 doesn't show it to stay at 250 or 400 or 550 °C.", "cell": "1.01 nm², with 106 atoms in the slab and its layer, 2×2 k-points and a cutoff of 540 eV", "whole_molecule": {"held_by": "bonding of its Mo to an inhibitor's N, bonding of its O to the face's Cu and bonding of its Cl to the face's Cu", "shortest_distances_Å": {"its Cl to the face's Cu": 2.37, "its O to the face's Cu": 2.01, "its Mo to an inhibitor's N": 2.27}, "height_of_its_Mo_above_the_undisturbed_layer's_highest_heavy_atom_Å": -1.6, "bader_charge_of_the_bound_molecule_e": -0.91, "binding_energy_eV": {"r²SCAN+rVV10": -1.87, "rev-vdW-DF2": -1.2, "optB88-vdW": -1.41, "spread": "0.67 eV (36%)"}, "vibrations": "estimated", "desorption": {"log10_prefactor_per_second_at_400_C": 17.5, "log10_rate_constant_per_second": {"r²SCAN+rVV10": [0.2, 4.1, 6.5], "rev-vdW-DF2": [6.6, 9.1, 10.6], "optB88-vdW": [4.6, 7.5, 9.3], "spread": [6.4, 5.0, 4.1]}}}, "fastest_reaction_by_r²SCAN+rVV10_at_400_C": {"doubts": ["Some of these results are doubtful; see the notes after them."], "sort": "an attack at the N that anchors the inhibitor, with a ligand going to the face's Cu", "lengths_at_its_top_Å": {"Mo–Cl, parting": 3.07, "Mo–N, forming": 2.29}, "barrier_eV": {"r²SCAN+rVV10": 0.39, "rev-vdW-DF2": 0.36, "optB88-vdW": 0.45, "spread": "0.09 eV (23%)"}, "top_eV": {"r²SCAN+rVV10": -1.48, "rev-vdW-DF2": -0.84, "optB88-vdW": -0.96, "spread": "0.64 eV (43%)"}, "vibrations": "estimated", "log10_prefactor_per_second_at_400_C": 13.2, "notes_on_the_results": {"doubts": ["A constrained structure stands in for its transition state, so its rate is rough. By r²SCAN+rVV10 at 400 °C its product mostly falls back, so its rate rests on the assumed further step, and would be higher if that is quicker.", "Its top is a structure with its reacting bonds held near the proposed lengths, since DFT's own scan from there met no smooth crest (a tenth of such scans rose by over 0.2 eV and then fell).", "Other bonds changed too, or an inhibitor was pushed up, and the energies include that."]}}, "log10_rate_of_the_fastest_reaction_per_site_per_second": {"r²SCAN+rVV10": [4.0, 3.3, 0.7], "rev-vdW-DF2": [1.7, -1.5, -3.5], "optB88-vdW": [2.7, -0.6, -2.8], "spread": [2.3, 4.8, 4.2]}, "other_reactions": [{"equation": "MoO₂Cl₂ → MoO₂Cl* + Cl*", "r²SCAN+rVV10": {"top_eV": -1.33}, "notes_on_the_results": {"doubts": ["At 400 °C its product mostly falls back."]}}]}, "HfO₂": {"note": "These take the layer as given, though r²SCAN+rVV10 doesn't show it to stay at 400 or 550 °C.", "cell": "1.19 nm², with 141 atoms in the slab and its layer, 1×1 k-points and a cutoff of 540 eV", "not_searched": ["The clean face's reaction O–H* + MoO₂Cl₂ → O–MoOCl₂(OH)* wasn't searched here."], "whole_molecule": {"held_by": "bonding of its Mo to the face's O and hydrogen bonding of its O to the face's H", "shortest_distances_Å": {"its O to the face's H": 1.75, "its Mo to the face's O": 2.07}, "height_of_its_Mo_above_the_undisturbed_layer's_highest_heavy_atom_Å": -3.2, "bader_charge_of_the_bound_molecule_e": -0.25, "binding_energy_eV": {"r²SCAN+rVV10": -1.19, "rev-vdW-DF2": -0.83, "optB88-vdW": -1.09, "HSE06-D3(BJ)": -1.43, "spread": "0.60 eV (50%)"}, "vibrations": "estimated", "desorption": {"log10_prefactor_per_second_at_400_C": 17.8, "log10_rate_constant_per_second": {"r²SCAN+rVV10": [6.8, 9.2, 10.8], "rev-vdW-DF2": [10.3, 12.0, 13.0], "optB88-vdW": [7.7, 10.0, 11.4], "HSE06-D3(BJ)": [4.5, 7.5, 9.4], "spread": [5.8, 4.5, 3.6]}}}, "fastest_reaction_by_r²SCAN+rVV10_at_400_C": {"equation": "O–H* + MoO₂Cl₂ → O–MoO₂Cl* + HCl", "doubts": ["Some of these results are doubtful; see the notes after them."], "sort": "exchange of its Cl with the face's O–H", "lengths_at_its_top_Å": {"O–H, parting": 2.22, "H–Cl, forming": 1.3, "Mo–O, forming": 1.89}, "barrier_eV": {"r²SCAN+rVV10": 0.88, "rev-vdW-DF2": 0.82, "optB88-vdW": 0.8, "HSE06-D3(BJ)": 0.85, "spread": "0.08 eV (9%)"}, "top_eV": {"r²SCAN+rVV10": -0.32, "rev-vdW-DF2": -0.01, "optB88-vdW": -0.29, "HSE06-D3(BJ)": -0.58, "spread": "0.57 eV (178%)"}, "reaction_energy_with_the_by_product_in_the_gas_eV": {"r²SCAN+rVV10": -0.33, "rev-vdW-DF2": -0.16, "optB88-vdW": -0.36, "HSE06-D3(BJ)": -0.64, "spread": "0.48 eV (145%)"}, "vibrations": "calculated and from the clean face and estimated", "log10_prefactor_per_second_at_400_C": 13.2, "notes_on_the_results": {"doubts": ["Its saddle wasn't followed down to the reactants and the products.", "In the learned potential its products didn't keep the equation's bonds while they lay together on the surface, so only their energy apart is given.", "Other bonds changed too, or an inhibitor was pushed up, and the energies include that."]}}, "log10_rate_of_the_fastest_reaction_per_site_per_second": {"r²SCAN+rVV10": [2.2, 1.5, 1.2], "rev-vdW-DF2": [-0.8, -0.8, -0.7], "optB88-vdW": [1.9, 1.3, 1.0], "HSE06-D3(BJ)": [4.0, 3.4, 2.7], "spread": [4.8, 4.2, 3.4]}, "other_reactions": [{"equation": "MoO₂Cl₂ → MoO₂Cl* + Cl*", "doubts": ["Some of these results are doubtful; see the notes after them."], "r²SCAN+rVV10": {"top_eV": 0.03}, "notes_on_the_results": {"doubts": ["At 400 °C its product mostly falls back.", "Other bonds changed too, or an inhibitor was pushed up, and the energies include that."]}}, {"equation": "O–[C₃H₉Si]* + MoO₂Cl₂ → O–MoOCl₂(O[C₃H₉Si])*, where the inhibitor's group is in square brackets", "doubts": ["Some of these results are doubtful; see the notes after them."], "notes_on_the_results": {"doubts": ["At 400 °C its product mostly falls back.", "Its saddle wasn't followed down to the reactants and the products."]}}]}}, "precursor_on_a_layer_with_one_molecule_missing": {"Cu(100)": {"note": "These take the layer as given, though r²SCAN+rVV10 doesn't show it to stay at 250 or 400 or 550 °C.", "cell": "1.01 nm², with 85 atoms in the slab and its layer, 2×2 k-points and a cutoff of 540 eV", "not_searched": ["No further reaction was searched, since in the learned potential the precursor reacts freely with the face itself."], "whole_molecule": "No adsorbed state in which it stays whole is given.", "fastest_reaction_by_r²SCAN+rVV10_at_400_C": {"equation": "MoO₂Cl₂ → its products* (Mo–Cl parted)", "doubts": ["Some of these results are doubtful; see the notes after them."], "sort": "the reaction of a pose as DFT relaxed it", "reaction_energy_eV": {"r²SCAN+rVV10": -2.61, "rev-vdW-DF2": -1.88, "optB88-vdW": -1.98, "spread": "0.73 eV (28%)"}, "vibrations": "estimated", "notes_on_the_results": {"doubts": ["No barrier was found on the path to its product, so its rate is an upper limit.", "That nothing hinders its way from the gas is the learned potential's finding alone."]}}, "log10_rate_of_the_fastest_reaction_per_site_per_second": {"r²SCAN+rVV10": [4.2, 4.2, 2.8], "rev-vdW-DF2": [4.1, 0.8, -1.7], "optB88-vdW": [4.2, 1.5, -1.0], "spread": [0.1, 3.4, 4.5]}, "other_reactions": [{"equation": "MoO₂Cl₂ → MoO₂Cl* + Cl*", "doubts": ["Some of these results are doubtful; see the notes after them."], "r²SCAN+rVV10": {"reaction_energy_eV": -2.56}, "notes_on_the_results": {"doubts": ["No barrier was found.", "That nothing hinders its way from the gas is the learned potential's finding alone."]}}], "notes_on_the_results": {"doubts": ["No sound bound state of the whole precursor was found, but a pose reacted as DFT relaxed it."]}}, "HfO₂": {"note": "These take the layer as given, though r²SCAN+rVV10 doesn't show it to stay at 400 or 550 °C.", "cell": "1.19 nm², with 129 atoms in the slab and its layer, 1×1 k-points and a cutoff of 540 eV", "doubts": ["Some of these results are doubtful; see the notes after them."], "not_searched": ["The clean face's reaction O–H* + MoO₂Cl₂ → O–MoOCl₂(OH)* wasn't searched here."], "whole_molecule": {"held_by": "bonding of its Mo to the face's O, bonding of its O to the face's Hf and hydrogen bonding of its Cl to the face's H", "shortest_distances_Å": {"its Mo to the face's O": 2.08, "its O to the face's Hf": 2.37}, "height_of_its_Mo_above_the_undisturbed_layer's_highest_heavy_atom_Å": -3.4, "bader_charge_of_the_bound_molecule_e": -0.22, "binding_energy_eV": {"r²SCAN+rVV10": -1.61, "rev-vdW-DF2": -1.21, "optB88-vdW": -1.47, "HSE06-D3(BJ)": -1.74, "spread": "0.53 eV (33%)"}, "vibrations": "estimated", "desorption": {"log10_prefactor_per_second_at_400_C": 18.7, "log10_rate_constant_per_second": {"r²SCAN+rVV10": [3.4, 6.8, 9.0], "rev-vdW-DF2": [7.2, 9.8, 11.4], "optB88-vdW": [4.7, 7.8, 9.8], "HSE06-D3(BJ)": [2.1, 5.8, 8.1], "spread": [5.1, 4.0, 3.3]}}}, "fastest_reaction_by_r²SCAN+rVV10_at_400_C": {"equation": "O–H* + MoO₂Cl₂ → O–MoO₂Cl* + HCl", "sort": "exchange of its Cl with the face's O–H", "lengths_at_its_top_Å": {"O–H, parting": 1.11, "H–Cl, forming": 1.7, "Mo–O, forming": 1.92}, "barrier_eV": {"r²SCAN+rVV10": 0.75, "rev-vdW-DF2": 0.68, "optB88-vdW": 0.69, "HSE06-D3(BJ)": 0.73, "spread": "0.07 eV (9%)"}, "top_eV": {"r²SCAN+rVV10": -0.85, "rev-vdW-DF2": -0.54, "optB88-vdW": -0.78, "HSE06-D3(BJ)": -1.02, "spread": "0.48 eV (56%)"}, "reaction_energy_with_the_by_product_in_the_gas_eV": {"r²SCAN+rVV10": -0.74, "rev-vdW-DF2": -0.57, "optB88-vdW": -0.72, "HSE06-D3(BJ)": -0.94, "spread": "0.37 eV (50%)"}, "desorption_barrier_of_the_by_product_eV": {"r²SCAN+rVV10": 0.41, "rev-vdW-DF2": 0.37, "optB88-vdW": 0.47, "HSE06-D3(BJ)": 0.44, "spread": "0.10 eV (24%)"}, "vibrations": "calculated and from the clean face and estimated", "log10_prefactor_per_second_at_400_C": 13.2}, "log10_rate_of_the_fastest_reaction_per_site_per_second": {"r²SCAN+rVV10": [4.2, 4.1, 3.6], "rev-vdW-DF2": [3.6, 2.5, 1.8], "optB88-vdW": [4.2, 3.9, 3.2], "HSE06-D3(BJ)": [4.2, 4.2, 4.0], "spread": [0.6, 1.7, 2.2]}, "other_reactions": [{"equation": "MoO₂Cl₂ → MoO₂Cl* + Cl*", "doubts": ["Some of these results are doubtful; see the notes after them."], "notes_on_the_results": {"doubts": ["Its top is a constrained structure, and no saddle.", "At 400 °C its product mostly falls back.", "No top was located before its product, and none is given. A constrained structure beyond that product stands in for one in its rates, which would be about the same without it.", "Other bonds changed too, or an inhibitor was pushed up, and the energies include that."]}}, {"equation": "O–[C₃H₉Si]* + MoO₂Cl₂ → O–MoOCl₂(O[C₃H₉Si])*, where the inhibitor's group is in square brackets", "r²SCAN+rVV10": {"reaction_energy_eV": -1.46}}], "notes_on_the_results": {"doubts": ["D3's coefficients for Mo switch near these structures, by a step of about 0.12 eV for each such atom, so HSE06-D3(BJ)'s values are less sure."]}}}, "comparison": {"about": "These are calculated steps on ideal slabs, and no forecast of whether or where a film grows, even where the methods agree. A rule that we built on such steps called 22 of 50 published cases of selective deposition rightly (44%), where always saying “no selectivity” gets 25. What follows comes from the same states as the rates above. The precursor's uptake is how often an empty site gains it for at least a second. Where the bound molecule stays that long, every collision is assumed to count, less any that a calculated saddle before that state turns back. Otherwise it's the collisions times the chance of its likeliest reaction that leaves its central atom there. It has a range where a product can fall back or carry that atom off, or where the whole molecule, if it ignored its neighbours, would fill most sites but leaves within a second, as the further step that uses that state up takes a second or no time. Where r²SCAN+rVV10 has a by-product leave within that second, its calculated exit is the further step, and gives no range. By our own criterion the inhibitor stays where a lone molecule takes the layer's form within 100 s at 100 Pa, and then can't return to the gas within a second. A form that loses an H to a metal, or an acidic one to a bare metallic nitride's N or a metal's adsorbed O (whose hop to the metal is assumed), stays instead unless it's over 0.2 eV uphill in free energy, with that H adsorbed or gone as H₂ at 0.1 Pa, and always where we lack the H's energy. The layer is then taken to be complete, unless heat removes one of its molecules, or takes one over the top of a scission on a metal (other than a β hydrogen's), within a second, which may only thin it, and the precursor then has no rate. Nor has it where a form that wouldn't last crosses such a top, or loses one of two fragments other than H, sooner than it returns to the gas. Otherwise, where no form stays the surface is taken to be clean, though a few molecules may still break there, and where only another form does, whose layer wasn't calculated, the precursor has no rate. A layer is full by our own cut-off on what a further molecule gains, and a missing molecule's site is as it was before the inhibitor came. Further bonds, cross-links and reactions of a molecule's leftover ligands are left out, and only a few sorts of loss were searched. A form that has given off a by-product is assumed not to return, though on a hydroxylated oxide it might, by taking a neighbouring OH's proton.", "the_inhibitor's_fate": {"Cu(100)": {"note": "These leave out a possible way of decomposing, which wasn't searched.", "r²SCAN+rVV10": ["thins or decomposes", "doesn't stay but may leave fragments", "doesn't stay but may leave fragments"], "rev-vdW-DF2": ["doesn't stay", "doesn't stay", "doesn't stay"], "optB88-vdW": ["doesn't stay", "doesn't stay", "doesn't stay"]}, "HfO₂": {"r²SCAN+rVV10": ["stays", "thins or decomposes", "thins or decomposes"], "rev-vdW-DF2": ["stays", "thins or decomposes", "thins or decomposes"], "optB88-vdW": ["stays", "thins or decomposes", "thins or decomposes"], "HSE06-D3(BJ)": ["stays", "thins or decomposes", "thins or decomposes"], "ωB97M-V": ["stays", "thins or decomposes", "thins or decomposes"]}}, "log10_of_the_precursor's_uptake_on_Cu(100)_over_that_on_HfO₂": {"without the inhibitor": {"r²SCAN+rVV10": [0.0, -0.1, "-2.6 to 0.0"], "rev-vdW-DF2": ["-1.9 to 0.0", "-5.2 to 0.0", "-7.1 to 0.1"], "optB88-vdW": ["-1.7 to 0.0", "-5.0 to 0.0", "-7.0 to 0.0"], "spread": [1.9, 5.1, 4.5]}}, "at_400_C": {"the inhibitor": "By r²SCAN+rVV10, on Cu(100) the inhibitor doesn't stay but may leave fragments, and on HfO₂ it thins or decomposes. On HfO₂ heat removes a better-held molecule of the layer in about 10^-2 s (C₃H₉OSi* + H* → C₃H₁₀OSi, +2.3 eV). What that leaves can differ from the calculated gap.", "without the inhibitor": "By r²SCAN+rVV10, on Cu(100) the precursor is taken up by reacting (MoO₂Cl₂ → MoO₂Cl* + Cl* (one of its paths)), at very roughly 10^4 s⁻¹. On Cu(100) that uptake is an empty site's, but most sites hold the whole molecule, and so react at about 10^3 s⁻¹. On Cu(100) the top is approximate, so the rate is rough. On Cu(100) part of that reaction's way has no calculated top, so the rate may be too high. On HfO₂ the precursor is taken up by reacting (O–H* + MoO₂Cl₂ → O–MoO₂Cl* + HCl), at very roughly 10^4 s⁻¹. On HfO₂ the top is approximate, so the rate is rough. Its calculated uptake is within tenfold on the two by r²SCAN+rVV10, but left undecided between the two by rev-vdW-DF2 and optB88-vdW. It's over 1 s⁻¹ on both by r²SCAN+rVV10."}}}